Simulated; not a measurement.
{"formula": "MgCdTe2", "space_group": "Pmc2_1", "property": "point defect", "of": {"defect": "Te on Cd's site"}, "method": {"name": "r²SCAN+rVV10 supercell at one k-point, searched from several starting structures in PBEsol, corrected for its size, and set against HSE06's band edges", "program": "VASP 6.6.1, with our DFT code for the band edges and the permittivity, and pydefect 0.10.1 for the correction", "known_error": "This sort of defect wasn't checked systematically, but donors' levels deeper than 0.1 eV were 0.4 eV from measured ones on average, and anion vacancies' 0.6 eV; formation energies were 0.5 eV off for Schottky and Frenkel pairs, nearly all in halides, and a like calculation of neutral oxygen vacancies was 0.8 eV off."}, "notes": ["Charges from +4 to −2 were calculated, in a supercell of 48 atoms whose images lie 10.9 Å apart. There, at one mean-value k-point, away from Γ, VASP relaxed 27 defect structures with PBEsol, and then, with r²SCAN+rVV10, the best at each charge that the defect held. A relaxation stops, often at its first step in the second functional, once it is predicted to gain under 4 meV more in the first or 8 meV in the second, and that gain is counted. One that runs out of steps may have up to 50 meV left. The size correction (after Kumagai and Oba) uses a static permittivity of 8.3 to 8.8 by axis.", "The remaining notes are on the crystal's structure and ground state.", "The gap in r²SCAN+rVV10 is typically 20 to 30% too narrow, by our tests.", "With spin–orbit coupling a gap in r²SCAN+rVV10 is usually too narrow, so it needn't be nearer the real one than the gap without."], "caution": "Some of these results are doubtful; see the notes after them.", "values": {"host_band_gap_eV": 2.42, "stable_charges": [2, 1, 0, -2], "transition_levels": [{"charges": "+2/+1", "above_valence_band_eV": 0.29, "below_conduction_band_eV": 2.13}, {"charges": "+1/0", "above_valence_band_eV": 0.6, "below_conduction_band_eV": 1.81}, {"charges": "0/-2", "above_valence_band_eV": 1.58, "below_conduction_band_eV": 0.83}], "formation_energy_with_fermi_level_at_valence_band_top_eV": {"+2": 0.69, "+1": 0.98, "0": 1.58, "-1": 3.27, "-2": 4.75}, "formation_energy_with_fermi_level_in_mid_gap_eV": 1.58, "growth_for_these_energies": {"favours_the_defect": "most", "chemical_potentials_from_elements_at_0_K_eV": {"Te": -0.09, "Cd": -0.94}, "in_equilibrium_with": ["solid CdTe from the Materials Project", "solid MgTe₂ from the Materials Project"]}, "opposite_growth": {"chemical_potentials_from_elements_at_0_K_eV": {"Te": -1.03, "Cd": 0.0}, "in_equilibrium_with": ["elemental Cd", "solid MgTe from the Materials Project"], "adds_to_formation_energy_eV": 1.89}, "unpaired_electrons": {"+2": 0, "+1": 1, "0": 0, "-2": 0}, "capture_of_a_carrier": {"charge_before": -2, "captures": "hole", "zero_phonon_line_eV": 1.48, "relaxation_energy_eV": 0.35, "mean_phonon_energy_meV": 16, "huang_rhys_factor": null, "classical_barrier_to_nonradiative_capture_eV": 0.9, "emission_peak_if_radiative_eV": 1.13, "emission_width_at_300_K_eV": 0.32}}, "structure": {"cell": {"a": 4.588, "b": 7.908, "c": 7.498}, "sites": [["Mg", "2a", 0, 0.1665, 0], ["Cd", "2b", 0.5, 0.3332, 0.4986], ["Te", "2a", 0, 0.1639, 0.6283], ["Te", "2b", 0.5, 0.3293, 0.1211]], "relaxed_in": "r²SCAN+rVV10", "starting_structure": "a calculated one from the Alexandria database"}, "ground_state": {"method": "r²SCAN+rVV10", "program": "our DFT code", "energy_above_hull_meV_per_atom": 4, "magnetic_order": "none"}, "notes_on_the_results": {"notes": ["Aligned by the mean electrostatic potential, HSE06's valence-band top lies 0.25 eV below r²SCAN+rVV10's, and its conduction-band bottom 0.11 eV above r²SCAN+rVV10's, whose gap is 2.06 eV with the supercell's settings. These values leave out spin–orbit coupling, which narrows the ground state's gap by 0.25 eV. Unless it is said below, a deep level stays put while those edges move, so its depth changes by that edge's shift.", "The level (0/−2) takes more than one electron at once (negative U), and there the charge −1 lies 0.11 eV higher.", "At a charge of +2, it has 4 Te at 2.96 Å, where Cd had 4 Te at 2.83 Å. At a charge of +1, with one unpaired electron and 85% of the atoms' spin on two Te, it has 4 Te at 2.93 to 3.39 Å, where Cd had 4 Te at 2.83 Å, and lies 0.6 Å off the site. At a charge of 0, it has 3 Te at 2.94 Å, where Cd had 4 Te at 2.83 Å (of which 1 Te is now 3.75 Å away), and lies 1.1 Å off the site. At a charge of −2, it has 2 Mg at 2.85 to 2.88 Å and 2 Te at 2.92 to 3.04 Å, where Cd had 4 Te at 2.83 Å (of which 2 Te are now 3.96 to 4.01 Å away), and lies 2.0 Å off the site, and one Te atom has moved 1.5 Å away from the defect's site.", "These energies put the crystal 4 meV per atom above its competing phases of other formulas, which is within the functional's error, so it is taken as level with them, which narrows the chemical potentials' range or fixes them.", "At a charge of −2 the defect can capture a hole from the valence-band top, which frees 1.48 eV. The atoms then move, by 16.5 amu^½ Å in mass-weighted distance, and give 0.35 eV to phonons, so the emission peaks at 1.13 eV. Of that relaxation, 0.08 eV is the correction for the cell's size, mostly for the ions' polarisation beyond it. The motion and its forces are only those within the cell. By the forces that set off that motion, the phonons' mean energy is 16 meV, and so the Huang–Rhys factor is 23. That makes the band 0.17 eV wide at half its height in the cold, and 0.32 eV at 300 K. The two states' parabolas cross 0.90 eV up, which is the classical barrier to capture without light. Any error in HSE06's gap passes into these energies. This capture is at the level (−1/−2), 1.48 eV above the valence-band top and 0.94 eV below the conduction-band bottom. That isn't among the levels above, since the state at a charge of −1 misses being stable by 0.11 eV where it comes nearest. In that state, with one unpaired electron and 56% of the atoms' spin on one Te, it has 3 Te at 2.94 to 3.37 Å and 2 Mg at 3.34 to 3.48 Å, where Cd had 4 Te at 2.83 Å (of which 1 Te is now 3.85 Å away), and lies 1.5 Å off the site. Stiff modes rule the phonons' mean energy, and far softer ones the atoms' motion, so that Huang–Rhys factor can't be trusted. In our tests in GaN, this method's emission peaks were 0.15 to 0.9 eV too low.", "That near the valence-band top, and at so high a charge, (+2/+1) may not lie in the gap at all, given the error of the correction for the cell's size.", "With the Fermi level less than 0.04 eV below the conduction-band bottom its energy is below zero, so it would form until it had pushed the Fermi level back.", "At a charge of −2 it has moved so far that it is really an interstitial beside a vacancy. Places off the site weren't searched at a charge of +4, and so small an ion may lie lower at one. Only the nearest neighbours are listed, so longer bonds may be left out. HSE06 often makes so wide a gap too narrow, by a few tenths of an eV or, in the widest, by over 2 eV, so levels may lie further from one edge or both than is given, and one just inside the true gap may be missed. The edges' error also passes into the formation energies of charged states, and of those with a shallow or localised carrier.", "Another form of this crystal is 1 meV per atom lower, so this one may be unstable to a distortion that this supercell can't hold."]}, "run_times": {"this_property": ["Our DFT code, r²SCAN single point, 2 runs (8 atoms): 8 s (45 k-points) and 16 s (144 k-points) on 4 vCPUs (AMD EPYC).", "Our DFT code, r²SCAN single point with band energies, 3 runs (8 atoms): from 9 s (45 k-points, bands at 4 k-points) to 16 s (45 k-points, bands at 48 k-points) on 4 vCPUs (AMD EPYC), summing to 37 s.", "Our DFT code, HSE06 single point with band energies (8 atoms, 45 k-points, bands at 2 k-points): 67 s on 16 vCPUs (AMD EPYC).", "Our DFT code, r²SCAN DFPT Γ-point phonons, permittivity and Born charges with their ground state (8 atoms, 54 k-points, 128-point k-mesh for the density and further k-points of its own for the field's response): 78 s on 16 vCPUs (AMD EPYC).", "pydefect, finite-size charge corrections, 27 runs: 2 to 3 s each on 4 vCPUs, summing to 56 s.", "Its runs, timed or not, include those on the perfect crystal, and any on an element, but not those behind its hull of competing phases."]}}